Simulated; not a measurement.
{"formula": "LaScZn", "space_group": "P4/nmm", "property": "relaxed structure and formation energy", "method": {"name": "r²SCAN", "program": "dft", "known_error": "On alloys and other crystals with few anions or none in our tests, it missed measured formation enthalpies by 0.05 eV per atom and volumes by 1.5% on average. Its competing phases and elements may have used any of our builds. Put on one zero, their energies agreed within 0.13 meV per atom in nine of ten, but about one magnetic run in fifty ended in another state."}, "notes": ["A learned potential took the relaxation's first steps, and DFT finished it. No distortion of lower symmetry was looked for, except any that an order of spins or orbitals brings, so the crystal may be unstable against one.", "The hull is built from a list of measured and predicted phases of these elements, in the same method. Most of those were relaxed by a learned potential and then loosely by DFT, which in a few left the potential's cell as it was.", "In our tests the cohesive energies of 22 transition metals missed by 0.4 eV per atom on average, and a compound carries its elements' errors in proportion.", "The states at the Fermi level are averaged over about 0.1 eV.", "The formation energy is relative to double hcp La, hcp Sc (ferromagnetic in r²SCAN, unlike the real metal; the moments lower that metal by about 40 meV per Sc atom) and hcp Zn.", "Our list of phases has no other structure of this formula, so none was compared."], "values": {"formation_energy_eV_per_atom": -0.243, "energy_above_hull_meV_per_atom": 29, "cohesive_energy_eV_per_atom": 3.39, "band_gap_eV": 0.0, "states_at_fermi_level_per_eV_per_atom": 0.77, "unenhanced_sommerfeld_coefficient_mJ_per_K2_per_mol_of_atoms": 1.82, "density_g_per_cm3": 5.26, "volume_Å3_per_atom": 26.21, "magnetic_order": "none", "dimensions_of_bonding": 3, "is_polar": false, "nearest_neighbours_Å": {"Sc–Zn": 2.78, "La–Zn": 2.95}, "neighbours": {"La": "5 Zn (1 at 2.95 and 4 at 3.53 Å), 4 Sc at 3.56 Å and 4 La at 3.77 Å", "Sc": "4 Zn at 2.78 Å, 4 Sc at 3.33 Å and 4 La at 3.56 Å [distorted cuboctahedron]", "Zn": "4 Sc at 2.78 Å and 5 La (1 at 2.95 and 4 at 3.53 Å)"}, "lowest_mixture_of_other_formulas": [{"formula": "ScZn", "space_group": "Pm-3m", "share_of_atoms": 0.667, "formation_energy_eV_per_atom": -0.407, "structure_is_from": "the Materials Project"}, {"formula": "La", "share_of_atoms": 0.333}], "energy_above_that_mixture_meV_per_atom": 29}, "structure": {"origin_choice": 2, "cell": {"a": 4.704, "c": 7.107}, "sites": [["La", "2c", 0.25, 0.25, 0.3754], ["Sc", "2a", 0.75, 0.25, 0], ["Zn", "2c", 0.25, 0.25, 0.7903]], "relaxed_in": "r²SCAN", "before_relaxation": {"source": "a calculated one from the Alexandria database", "space_group": "P4/nmm", "origin_choice": 2, "cell": {"a": 4.662, "c": 7.246}, "sites": [["La", "2c", 0.25, 0.25, 0.3706], ["Sc", "2a", 0.75, 0.25, 0], ["Zn", "2c", 0.25, 0.25, 0.7824]]}}, "notes_on_the_results": {"notes": ["Weak moments appear on a coarse mesh of k-points, but the finest leaves only a net 0.12 μB in its cell of 6 atoms, which counts as a trace."]}, "run_times": {"relaxation_and_ground_state": ["The learned potential PET-MAD, first guess at the structure, which DFT may not use (6 atoms): 14 s on 4 vCPUs (AMD EPYC).", "r²SCAN single point, 17 runs: from 8 s (6 atoms, 294 k-points, light settings) to 57 s (6 atoms, 576 k-points, spin-polarised) on 4 vCPUs (AMD EPYC), summing to 7.1 min.", "r²SCAN single point, 2 runs (12 atoms, spin-polarised, light settings): 10 s (147 k-points) and 14 s (144 k-points) on 16 vCPUs (AMD EPYC).", "r²SCAN relaxation, 2 runs (6 atoms, 256 k-points, spin-polarised, 5 steps): 16 to 18 s each on 16 vCPUs (AMD EPYC).", "r²SCAN single point with band energies (6 atoms, 294 k-points, bands at 157 k-points): 13 s on 4 vCPUs (AMD EPYC).", "Together these used 46 vCPU-minutes."]}}